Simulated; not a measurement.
{"formula": "BaLaGaSe4", "space_group": "P2_1/m", "property": "effective masses", "method": {"name": "r²SCAN+rVV10 without spin–orbit coupling or phonons, as the bare bands' conductivity masses, averaged over each edge's carriers at 300 K", "program": "The DFT code and BoltzTraP2 26.3.1", "known_error": "In our tests against HSE06 with spin–orbit coupling, r²SCAN's mean masses were 8% off for the electrons of 12 semiconductors and 13% off for the holes of nine, which were mostly too light."}, "notes": ["A carrier's mass is the harmonic mean over directions.", "The distance to the next band is the least at one k-point, among the states within 0.1 eV of the edge.", "Coordinates of k are in the reciprocal axes of the conventional cell.", "The remaining notes are on the crystal's structure and ground state.", "The gap in r²SCAN+rVV10 is typically 20 to 30% too narrow, by our tests."], "structure": {"cell": {"a": 6.893, "b": 6.963, "c": 8.813, "beta": 108.02}, "sites": [["Ba", "2e", 0.2458, 0.25, 0.437], ["La", "2e", 0.2677, 0.25, 0.9431], ["Ga", "2e", 0.7225, 0.25, 0.8134], ["Se", "2e", 0.915, 0.25, 0.631], ["Se", "2e", 0.9238, 0.25, 0.0869], ["Se", "4f", 0.4877, 0.5116, 0.7649]], "relaxed_in": "r²SCAN+rVV10", "starting_structure": "a calculated one from the Alexandria database"}, "values": {"electron_mass_mₑ": 0.61, "electron_masses_by_direction_mₑ": {"at 6° from [10−1]": 0.52, "along b": 0.59, "at 8° from [101]": 0.76}, "electron_density_of_states_mass_mₑ": 0.6, "effective_density_of_conduction_states_at_300_K_per_cm3": 1.2e+19, "conduction_bottom_at": "zone-boundary point k = (0.5, 0, 0)", "distance_to_the_next_conduction_band_eV": 0.84, "hole_mass_mₑ": 0.55, "hole_masses_by_direction_mₑ": {"along b": 0.21, "at 9° from a": 2.3, "at 9° from the normal to the ab plane": 3.5}, "hole_density_of_states_mass_mₑ": 1.1, "effective_density_of_valence_states_at_300_K_per_cm3": 2.8e+19, "valence_top_at": "Γ", "distance_to_the_next_valence_band_eV": 0.31}, "ground_state": {"method": "r²SCAN+rVV10", "program": "dft", "energy_above_hull_meV_per_atom": 15, "magnetic_order": "none"}, "run_times": {"this_property": ["r²SCAN+rVV10 single point with band energies, 6 runs (14 atoms, 24 k-points): from 10 s (bands at 42 k-points) to 77 s (bands at 254 k-points) on 16 vCPUs (AMD EPYC), summing to 3.5 min.", "BoltzTraP2, band interpolation and Boltzmann transport (14 atoms, 3 bands, 671 irreducible k-points): 14 s on 4 vCPUs (AMD EPYC).", "Together these used 58 vCPU-minutes."]}}